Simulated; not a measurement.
{"formula": "MgH2", "space_group": "P4_2/mnm", "property": "the gap in a hybrid whose exact exchange follows the crystal's screening at every distance", "method": {"name": "a range-separated dielectric-dependent hybrid, starting from the crystal as relaxed in r²SCAN", "program": "dft", "run_in": "DD-RSH-CAM", "in_general": "DD-RSH-CAM (Chen et al., 2018, Phys. Rev. Materials 2, 073803) has full exact exchange at short range, and at long range a share 1/ε∞, by r²SCAN. Elements beyond Ni bring spin–orbit coupling, except beside some lanthanides. Zero-point motion is omitted. On 37 semiconductors without O or Cu, at measured cells, its mean error was 0.16 eV, and plain HSE06's 0.22. Many oxides' gaps are 0.5 to 1 eV too wide. The DFT code gives the permittivity, the screening and the levels. Our own scripts fit the range, and find the band edges, taking levels between the k-mesh's points from a like hybrid of shorter range."}, "notes": ["The DFT code calculated the crystal as relaxed in r²SCAN, with no atom moved, and made its orbitals self-consistent in the dielectric-dependent hybrid DD-RSH-CAM. Here its share of exact exchange falls from 100% at short range to 27.5% at long range, and the rest is PBE's. The share is half way down when two electrons are 0.40 Å apart."], "values": {"band_gap_by_DD-RSH-CAM_in_eV": 6.11, "excess_of_the_least_direct_gap_over_the_band_gap_by_DD-RSH-CAM_in_eV": 0.97, "electronic_permittivity_by_r²SCAN": 3.63, "inverse_range_of_the_screening_in_Å⁻¹": 1.18}, "structure": {"cell": {"a": 4.484, "c": 2.997}, "sites": [["Mg", "2a", 0, 0, 0], ["H", "4f", 0.3047, 0.3047, 0]], "relaxed_in": "r²SCAN", "starting_structure": "a measured one from the Crystallography Open Database"}, "notes_on_the_results": {"notes": ["The share at long range is the inverse of the electronic permittivity, which by perturbation theory in r²SCAN is 3.63, the mean of the principal values 3.62, 3.62 and 3.65.", "The inverse range, μ = 1.18 Å⁻¹, is fitted to the screening, as calculated at 256 wavevectors in the random-phase approximation on r²SCAN's bands.", "Band gap in DD-RSH-CAM, without spin–orbit coupling: 6.11 eV, indirect, from a point near k = (0.14, 0.14, 0.04) to a point near k = (0.4, 0.4, 0.5). The least direct gap is 7.08 eV, at a point near k = (0.36, 0.36, 0.5). Here k is in the reciprocal axes of the conventional cell."]}, "run_times": {"this_calculation": ["r²SCAN DFPT permittivity and Born charges with their ground state (6 atoms, 144 k-points, 288-point k-mesh for the field's response in a reduced basis): 14 s on 4 vCPUs (AMD EPYC).", "RPA@r²SCAN dielectric matrix at one q-point with its ground state (6 atoms, 8 k-points, 541 empty bands, 150 eV screening cutoff): 4 s on 4 vCPUs (AMD EPYC).", "DD-RSH-CAM single point (6 atoms, 108 k-points): 3 s on 16 vCPUs (AMD EPYC).", "DD-RSH-CAM's screened stand-in single point with band energies (6 atoms, 108 k-points, bands at 6 k-points): 7 s on 16 vCPUs (AMD EPYC).", "Together these used 3.9 vCPU-minutes."]}}